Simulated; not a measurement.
{"formula": "Mg3TeSe2", "space_group": "Cc", "property": "point defect", "of": {"defect": "F on Se's site", "site": ["Se", "4a", 0.3928, 0.2544, 0.6339]}, "method": {"name": "r²SCAN+rVV10 supercell at one k-point, searched from several starting structures in PBEsol, corrected for its size, and set against HSE06's band edges", "program": "VASP 6.6.1, with our DFT code for the band edges and the permittivity, and pydefect 0.10.1 for the correction", "known_error": "Twenty donors' levels were 0.15 eV from measured ones on average, but the seven deeper than 0.1 eV were 0.4 off and the worst 1.4; formation energies were 0.5 eV off for Schottky and Frenkel pairs, nearly all in halides, and a like calculation of neutral oxygen vacancies was 0.8 eV off."}, "notes": ["Charges from +1 to −3 were calculated, in a supercell of 48 atoms whose images lie 11.4 Å apart. There, at one mean-value k-point, away from Γ, VASP relaxed 20 defect structures with PBEsol, and then, with r²SCAN+rVV10, the best at each charge that the defect held. A relaxation stops, often at its first step in the second functional, once it is predicted to gain under 4 meV more in the first or 8 meV in the second, and that gain is counted. One that runs out of steps may have up to 50 meV left. The size correction (after Kumagai and Oba) uses a static permittivity of 6.9 to 7.0 by axis. Of two sites it is on the one that is lowest at a charge of +1, by 0.03 eV in PBEsol. Its other charges were started only there, and on another site its levels may differ.", "The remaining notes are on the crystal's structure and ground state.", "The gap in r²SCAN+rVV10 is typically 20 to 30% too narrow, by our tests.", "With spin–orbit coupling a gap in r²SCAN+rVV10 is usually too narrow, so it needn't be nearer the real one than the gap without."], "caution": "Some of these results are doubtful; see the notes after them.", "structure": {"cell": {"a": 7.461, "b": 12.939, "c": 7.452, "beta": 109.3}, "sites": [["Mg", "4a", 0, 0.0824, 0], ["Mg", "4a", 0.0262, 0.239, 0.5018], ["Mg", "4a", 0.031, 0.4057, 0.0222], ["Te", "4a", 0.3934, 0.086, 0.1308], ["Se", "4a", 0.3928, 0.2544, 0.6339], ["Se", "4a", 0.3947, 0.4175, 0.1332]], "relaxed_in": "r²SCAN+rVV10", "starting_structure": "a calculated one from the Alexandria database"}, "values": {"host_band_gap_eV": 3.24, "stable_charges": [1, 0, -1], "transition_levels": [{"charges": "+1/0", "above_valence_band_eV": 2.44, "below_conduction_band_eV": 0.81}, {"charges": "0/-1", "above_valence_band_eV": 2.59, "below_conduction_band_eV": 0.65}], "formation_energy_with_fermi_level_at_valence_band_top_eV": {"+1": -0.47, "0": 1.97, "-1": 4.56, "-2": 8.31}, "formation_energy_with_fermi_level_in_mid_gap_eV": 1.16, "growth_for_these_energies": {"favours_the_defect": "most", "chemical_potentials_from_elements_at_0_K_eV": {"F": -5.81, "Se": -2.95}, "in_equilibrium_with": ["the phases into which the crystal would decompose, in its place", "elemental Mg", "solid MgSe from the Materials Project", "solid MgF₂ from the Materials Project"]}, "unpaired_electrons": {"+1": 0, "0": 1, "-1": 0}, "capture_of_a_carrier": {"charge_before": 0, "captures": "hole", "zero_phonon_line_eV": 2.43, "relaxation_energy_eV": 1.21, "mean_phonon_energy_meV": 23, "huang_rhys_factor": 52.6, "classical_barrier_to_nonradiative_capture_eV": 0.31, "emission_peak_if_radiative_eV": 1.23, "emission_width_at_300_K_eV": 0.61}}, "ground_state": {"method": "r²SCAN+rVV10", "program": "our DFT code", "energy_above_hull_meV_per_atom": 27, "magnetic_order": "none"}, "notes_on_the_results": {"notes": ["Aligned by the mean electrostatic potential, HSE06's valence-band top lies 0.30 eV below r²SCAN+rVV10's, and its conduction-band bottom 0.01 eV above r²SCAN+rVV10's, whose gap is 2.93 eV with the supercell's settings. These values leave out spin–orbit coupling, which narrows the ground state's gap by 0.13 eV. Unless it is said below, a deep level stays put while those edges move, so its depth changes by that edge's shift.", "At a charge of +1, it has 2 Mg at 1.92 Å, where Se had 4 Mg at 2.58 Å (of which 2 Mg are now 3.79 to 4.14 Å away), and lies 0.9 Å off the site, and one Mg atom has moved 0.9 Å away from the defect's site. At a charge of 0, with one unpaired electron and 40% of the atoms' spin on two Mg, it has 2 Mg at 1.92 Å, where Se had 4 Mg at 2.58 Å (of which 2 Mg are now 3.17 to 3.44 Å away), and lies 1.1 Å off the site. At a charge of −1, it has 3 Mg at 1.98 to 2.10 Å, where Se had 4 Mg at 2.58 Å (of which 2 Mg are now 3.94 to 4.30 Å away), and lies 2.4 Å off the site.", "These energies put the crystal 27 meV per atom above its competing phases of other formulas, which is within the functional's error, so it is taken as level with them, which narrows the chemical potentials' range or fixes them.", "At a charge of 0 the defect can capture a hole from the valence-band top, which frees 2.43 eV. The atoms then move, by 12.7 amu^½ Å in mass-weighted distance, and give 1.21 eV to phonons, so the emission peaks at 1.23 eV. Of that relaxation, 0.16 eV is the correction for the cell's size, mostly for the ions' polarisation beyond it. The motion and its forces are only those within the cell. By the forces that set off that motion, the phonons' mean energy is 23 meV, and so the Huang–Rhys factor is 53. That makes the band 0.39 eV wide at half its height in the cold, and 0.61 eV at 300 K. The two states' parabolas cross 0.31 eV up, which is the classical barrier to capture without light. Any error in HSE06's gap passes into these energies. Stiff modes rule the phonons' mean energy, so the Huang–Rhys factor is a lower bound. The hole is taken from its band's edge, though by this method it first traps itself in this crystal, by 0.22 eV, which would lower the zero-phonon line by as much. In our tests in GaN, this method's emission peaks were 0.15 to 0.9 eV too low.", "With the Fermi level at the valence-band top, the formation energy is 12.70 eV at a charge of −3. By these runs that charge is never stable, and in a larger cell the defect may not keep it.", "F₂ is taken as no richer than at 1000 K and 1 bar, and all else is at 0 K. With the Fermi level less than 0.47 eV above the valence-band top its energy is below zero, so it would form until it had pushed the Fermi level back.", "The charge 0 is stable by only 0.08 eV, which is within this method's error, so it may not be stable at all. At a charge of −1 it has moved so far that it is really an interstitial beside a vacancy. Only the nearest neighbours are listed, so longer bonds may be left out. HSE06 often makes so wide a gap too narrow, by a few tenths of an eV or, in the widest, by over 2 eV, so levels may lie further from one edge or both than is given, and one just inside the true gap may be missed. The edges' error also passes into the formation energies of charged states, and of those with a shallow or localised carrier."]}, "run_times": {"this_property": ["Our DFT code, r²SCAN single point, 2 runs (12 atoms): 14 s (3×3×3 k-mesh) and 37 s (5×5×5 k-mesh) on 4 vCPUs (AMD EPYC).", "Our DFT code, r²SCAN single point with band energies (12 atoms, 3×3×3 k-mesh, bands at 77 k-points): 17 s on 16 vCPUs (AMD EPYC).", "Our DFT code, r²SCAN single point with band energies, 2 runs (12 atoms): 19 s (3×3×3 k-mesh, bands at 10 k-points) and 27 s (4×4×4 k-mesh, bands at 4 k-points) on 4 vCPUs (AMD EPYC).", "Our DFT code, HSE06 single point with band energies (12 atoms, 3×3×3 k-mesh, bands at 2 k-points): 2.1 min on 16 vCPUs (AMD EPYC).", "Our DFT code, r²SCAN DFPT Γ-point phonons, permittivity and Born charges with their ground state (12 atoms, 3×3×3 k-mesh, further k-points of its own for the field's response): 74 s on 16 vCPUs (AMD EPYC).", "pydefect, finite-size charge corrections, 23 runs: 2 to 3 s each on 4 vCPUs (AMD EPYC), summing to 60 s.", "Its runs, timed or not, include those on the perfect crystal, and any on an element, but not those behind its hull of competing phases."]}}